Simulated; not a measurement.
{"formula": "RbIn(SeO3)2", "space_group": "Pnma", "property": "Bader charges", "method": {"name": "r²SCAN, with Bader's analysis of the density", "program": "our DFT code", "known_error": "In our tests on over 100 crystals, our DFT code's and VASP's mean charges of an element differed by 0.01 e in the median, and by about 0.3 e at most, in perchlorates, where our DFT code's match a calculation with all the electrons."}, "notes": ["A Bader charge is not an oxidation state: in a salt it's usually smaller, and in an alloy it also counts how the atoms share the space.", "Our own script averages the atoms' charges, and gives any maximum of the density on a bond between two like atoms of a non-metal or metalloid to those atoms.", "The remaining notes are on the crystal's structure and ground state.", "The gap in r²SCAN is typically 20 to 30% too narrow, by our tests."], "values": {"mean_charges_e": {"Rb": 0.9, "In": 2.05, "Se": 2.03, "O": -1.17}, "mean_basin_volumes_Å3": {"Rb": 27.2, "In": 11.6, "Se": 15.5, "O": 16.7}}, "structure": {"cell": {"a": 15.894, "b": 5.589, "c": 7.713}, "sites": [["Rb", "4c", 0.1102, 0.25, 0.079], ["In", "4c", 0.3713, 0.25, 0.1851], ["Se", "4c", 0.022, 0.25, 0.6191], ["Se", "4c", 0.2286, 0.25, 0.4985], ["O", "4c", 0.3334, 0.25, 0.4529], ["O", "4c", 0.4165, 0.25, 0.9181], ["O", "8d", 0.033, 0.0143, 0.7574], ["O", "8d", 0.2243, 0.0148, 0.6385]], "relaxed_in": "r²SCAN", "starting_structure": "a measured one from the Crystallography Open Database"}, "ground_state": {"method": "r²SCAN", "program": "our DFT code", "energy_above_hull_meV_per_atom": 0, "magnetic_order": "none"}, "run_times": {"this_property": ["Our DFT code, r²SCAN single point with Bader charges (40 atoms, 60 k-points): 37 s on 16 vCPUs (Intel Xeon)."]}}